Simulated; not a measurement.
{"formula": "PdV4S8", "space_group": "I-4m2", "property": "orbital make-up of the electronic states", "method": {"name": "r²SCAN, with Löwdin's projections of the states", "program": "our DFT code", "known_error": "In our tests on 61 crystals, our DFT code and VASP agreed within 0.05 eV on a centre and 1 point on a share nine times in ten, but another choice of orbitals often changes a share by 10 to 60% of itself, and typically moves a centre by 0.1 eV, or by 0.3 for an early metal's d and 0.7 for a metal's p."}, "notes": ["Our DFT code projects the states on free atoms' orbitals, made orthogonal by Löwdin's method, and our own script averages over energy, so counts and shares are approximate.", "A shell's centre is the mean energy of the middle 80% of its filled states, over all its element's atoms, and its marks are the means around their 10% and 90% points. Its count includes its share of the bonds, so a formally empty shell has one too.", "Energies are from the Fermi level, and states are counted down to −12 eV, or −17 for V 3d and S 3p. A shell may have gaps between its marks, so its centre is a mean and needn't be a level. Weight in a distant band can pull a mark far out, and the centre too.", "Densities of states are of both spins, and are converged to about 5%, except beside narrow peaks and in dips. Those at the Fermi level are averaged over about 0.1 eV, so beside a steep edge they take in its tail.", "The rest of the states lies in shells that aren't named, such as most elements' outer s, or in no orbital, as between the atoms. Most metals' empty p shells aren't projected on, so their neighbours' counts and shares take in part of that weight.", "The remaining notes are on the crystal's structure and ground state.", "Without a U, r²SCAN can turn an insulating sulfide or selenide with moments into a metal, as r²SCAN did GaV₄S₈ in our tests, though most such metals had no gap in HSE06 either.", "r²SCAN can give a metal moments that are too large, or that the real one lacks, and can choose the wrong order."], "structure": {"cell": {"a": 7.156, "c": 8.977}, "sites": [["Pd", "2a", 0, 0, 0], ["V", "8i", 0.2202, 0, 0.3852], ["S", "8i", 0.2371, 0, 0.642], ["S", "8i", 0.2915, 0, 0.1154]], "relaxed_in": "r²SCAN", "starting_structure": "a calculated one from the Alexandria database"}, "values": {"filled_shells": {"Pd 4d": {"electrons_per_atom": 8.9, "centre_eV": -2.96, "lower_mark_eV": -5.3, "upper_mark_eV": -0.9}, "V 3d": {"electrons_per_atom": 3.7, "centre_eV": -2.58, "lower_mark_eV": -6.3, "upper_mark_eV": -0.6}, "S 3p": {"electrons_per_atom": 4.5, "centre_eV": -3.65, "lower_mark_eV": -5.6, "upper_mark_eV": -1.4}}, "states_at_the_fermi_level_per_eV_per_atom": 0.19, "mean_states_per_eV_per_atom_in_ranges_from_the_fermi_level": {"−1.5 to 0 eV": 0.58, "−0.3 to 0 eV": 0.43, "0 to 0.3 eV": 0.34, "0 to 1.5 eV": 0.62}, "shares_at_the_fermi_level_percent": {"S 3p": 41, "V 3d": 33, "Pd 4d": 20, "the rest": 6}, "states_at_the_fermi_level_per_eV_per_atom_of_its_element": {"Pd 4d": 0.5, "V 3d": 0.2, "S 3p": 0.13}}, "ground_state": {"method": "r²SCAN", "program": "our DFT code", "energy_above_hull_meV_per_atom": 60, "magnetic_order": "ferromagnetic", "kind_of_order_is_decided_in_this_method": false}, "notes_on_the_results": {"notes": ["Within 1.5 eV of the Fermi level the density of states, per eV and atom and averaged over about 0.1 eV, is highest (0.99) at +0.90 eV. It stays above half of that from +0.23 to +1.38 eV. Within 1.5 eV of the Fermi level it is lowest (0.17) at +0.05 eV.", "The remaining notes are on the crystal's structure and ground state.", "The starting structure has space group F-43m with 13 atoms in the primitive cell.", "Another structure of this formula, one built by analogy in space group P-1, lies 29 meV per atom below the crystal.", "The search for the ground state also went on from the structure and moments of another calculation of this crystal, which had ended lower than its usual starts, and whose times aren't counted here. That calculation began from its own structure, in space group I-4m2, which may have been a measured one."]}, "run_times": {"this_property": ["Our DFT code, r²SCAN single point with density of states (13 atoms, 7×7×7 k-mesh, 13×13×13 k-mesh for the density of states, spin-polarised): 6.1 min on 4 vCPUs (Intel Xeon)."]}}